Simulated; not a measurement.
{"formula": "Rb2PmYSe4", "space_group": "P2/m", "property": "effective masses", "method": {"name": "r²SCAN+rVV10 without spin–orbit coupling or phonons, as the bare bands' conductivity masses, averaged over each edge's carriers at 300 K", "program": "Our DFT code and BoltzTraP2 26.3.1", "known_error": "We have no test with 4f electrons in the core, and in our tests against HSE06 with spin–orbit coupling, r²SCAN's mean masses were 8% off for the electrons of 12 semiconductors and 13% off for the holes of nine, which were mostly too light."}, "notes": ["A carrier's mass is the harmonic mean over directions.", "The distance to the next band is the least at one k-point, among the states within 0.1 eV of the edge.", "Real 4f levels, which are left out, can lie within the gap, and then take the place of a band edge.", "Coordinates of k are in the reciprocal axes of the conventional cell.", "The remaining notes are on the crystal's structure and ground state.", "Pm is calculated as trivalent, with its 4f electrons held in the core, so their moment and levels are left out. Its PAW file is pslibrary's, regenerated with an added f projector that was set by agreement with VASP.", "The gap in r²SCAN+rVV10 is usually too narrow, but the 4f levels that are left out, above all Pr's and Tb's, can really lie inside a wide gap, and make the real one narrower still."], "values": {"electron_mass_mₑ": 0.55, "electron_masses_by_direction_mₑ": {"along b": 0.47, "along a": 0.52, "normal to the ab plane": 0.73}, "electron_density_of_states_mass_mₑ": 1.2, "effective_density_of_conduction_states_at_300_K_per_cm3": 3.4e+19, "conduction_bottom_at": "zone-boundary point k = (0.5, 0.5, −0.5)", "distance_to_the_next_conduction_band_eV": 0.01, "hole_mass_mₑ": 0.74, "hole_masses_by_direction_mₑ": {"along a": 0.53, "along b": 0.53, "normal to the ab plane": 3.2}, "hole_density_of_states_mass_mₑ": 1.4, "effective_density_of_valence_states_at_300_K_per_cm3": 4.3e+19, "valence_top_at": "Γ", "distance_to_the_next_valence_band_eV": 0.0}, "structure": {"cell": {"a": 7.367, "b": 4.253, "c": 8.277, "beta": 107.25}, "sites": [["Rb", "1a", 0, 0, 0], ["Rb", "1e", 0.5, 0.5, 0], ["Pm", "1f", 0, 0.5, 0.5], ["Y", "1g", 0.5, 0, 0.5], ["Se", "2m", 0.2392, 0, 0.7012], ["Se", "2n", 0.2724, 0.5, 0.3012]], "relaxed_in": "r²SCAN+rVV10", "starting_structure": "a calculated one from the Alexandria database"}, "ground_state": {"method": "r²SCAN+rVV10", "program": "our DFT code", "energy_above_hull_meV_per_atom": 3, "magnetic_order_without_4f_moments": "none"}, "notes_on_the_results": {"notes": ["The conduction band comes within 0.02 eV of its bottom at Γ too.", "Two bands meet at the valence top, to within 5 meV."]}, "run_times": {"this_property": ["Our DFT code, r²SCAN+rVV10 single point with band energies (8 atoms, 36 k-points, bands at 64 k-points): 20 s on 4 vCPUs (Intel Xeon).", "Our DFT code, r²SCAN+rVV10 single point with band energies, 5 runs (8 atoms, 36 k-points): from 8 s (bands at 320 k-points) to 14 s (bands at 284 k-points) on 16 vCPUs, summing to 56 s.", "BoltzTraP2, band interpolation and Boltzmann transport (8 atoms, 5 bands, 692 irreducible k-points): 29 s on 4 vCPUs (AMD EPYC).", "Together these used 18 vCPU-minutes."]}}